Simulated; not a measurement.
{"formula": "CsPtCuH6", "space_group": "P312", "property": "relaxed structure and formation energy", "method": {"name": "r²SCAN", "program": "dft", "known_error": "On compounds other than oxides and halides in our tests, it missed measured formation enthalpies by 0.06 eV per atom and volumes by 1.6% on average. Its competing phases and elements may have used any of our builds. Put on one zero, their energies agreed within 0.13 meV per atom in nine of ten, but about one magnetic run in fifty ended in another state."}, "notes": ["A learned potential took the relaxation's first steps, and DFT finished it. No distortion of lower symmetry was looked for, except any that an order of spins or orbitals brings, so the crystal may be unstable against one.", "The values with spin–orbit coupling rest on a further run, with no atom moved. All the others leave it out.", "The hull is built from a list of measured and predicted phases of these elements, in the same method. Most of those were relaxed by a learned potential and then loosely by DFT, which in a few left the potential's cell as it was.", "In our tests the cohesive energies of 22 transition metals missed by 0.4 eV per atom on average, and a compound carries its elements' errors in proportion.", "The formation energy leaves out zero-point energy, which matters with so much hydrogen.", "The formation energy is relative to bcc Cs, fcc Pt, fcc Cu and H₂ molecules.", "Our list of phases has no other structure of this formula, so none was compared.", "The gap in r²SCAN is typically 20 to 30% too narrow, by our tests."], "values": {"formation_energy_eV_per_atom": -0.207, "energy_above_hull_meV_per_atom": 58, "cohesive_energy_eV_per_atom": 2.9, "band_gap_eV": 1.52, "gap_is_direct": false, "least_direct_gap_eV": 1.86, "density_g_per_cm3": 5.37, "volume_Å3_per_atom": 13.65, "magnetic_order": "none", "formation_energy_with_spin_orbit_eV_per_atom": -0.209, "band_gap_with_spin_orbit_eV": 1.46, "least_direct_gap_with_spin_orbit_eV": 1.86, "dimensions_of_bonding": 3, "is_polar": false, "nearest_neighbours_Å": {"Pt–H": 1.66, "Cu–H": 1.84, "Cs–H": 2.86}, "neighbours": {"Cs": "6 H at 2.86 Å", "Pt": "6 H at 1.66 Å and 3 Cu at 2.73 Å [PtH₆ octahedron, angles 82 to 93°]", "Cu": "6 H at 1.84 Å and 3 Pt at 2.73 Å [CuH₆ octahedron, angles 73 to 98°]", "H": "1 Pt at 1.66 Å, 1 Cu at 1.84 Å and 1 Cs at 2.86 Å"}, "lowest_mixture_of_other_formulas": [{"formula": "Cs2PtH6", "space_group": "Fm-3m", "share_of_atoms": 0.5, "formation_energy_eV_per_atom": -0.476, "structure_is_from": "the Materials Project"}, {"formula": "H2", "share_of_atoms": 0.333}, {"formula": "PtCu3", "space_group": "Pm-3m", "share_of_atoms": 0.111, "formation_energy_eV_per_atom": -0.158, "structure_is_from": "the Materials Project"}, {"formula": "PtCu", "space_group": "R-3m", "share_of_atoms": 0.056, "formation_energy_eV_per_atom": -0.184, "structure_is_from": "the Materials Project"}], "energy_above_that_mixture_meV_per_atom": 58}, "structure": {"cell": {"a": 4.735, "c": 6.329}, "sites": [["Cs", "1a", 0, 0, 0], ["Pt", "1d", "1/3", "2/3", 0.5], ["Cu", "1f", "2/3", "1/3", 0.5], ["H", "6l", 0.0281, 0.3835, 0.3576]], "relaxed_in": "r²SCAN", "before_relaxation": {"source": "a calculated one from the Alexandria database", "space_group": "P312", "cell": {"a": 4.788, "c": 6.323}, "sites": [["Cs", "1a", 0, 0, 0], ["Pt", "1d", "1/3", "2/3", 0.5], ["Cu", "1f", "2/3", "1/3", 0.5], ["H", "6l", 0.0273, 0.3844, 0.3562]]}}, "notes_on_the_results": {"notes": ["Through its 6 H, Pt shares edges with 3 Cu. Through its 6 H, Cu shares edges with 3 Pt. That count leaves out Cs.", "No moments survive from a start with parallel spins.", "The band gap is indirect, from a point near k = (0, 0, 0.38) to a point near k = (0.33, 0.33, 0.14). The least direct gap lies at a point near k = (0.33, 0.33, 0.29). Here k is in the reciprocal axes of the conventional cell."]}, "run_times": {"relaxation_and_ground_state": ["The learned potential PET-MAD, first guess at the structure, which DFT may not use (9 atoms): 17 s on 4 vCPUs (Intel Xeon).", "r²SCAN single point, 3 runs (9 atoms): from 6 s (81 k-points) to 13 s (384 k-points) on 4 vCPUs (Intel Xeon), summing to 29 s.", "r²SCAN relaxation (9 atoms, 81 k-points, 6 steps): 14 s on 4 vCPUs (Intel Xeon).", "r²SCAN single point with band energies, 2 runs (9 atoms, 81 k-points): 10 s (bands at 25 k-points) and 19 s (bands at 89 k-points) on 4 vCPUs (Intel Xeon).", "r²SCAN+SOC single point with band energies (9 atoms, 81 k-points, bands at 13 k-points): 16 s on 4 vCPUs (Intel Xeon).", "Together these used 7.0 vCPU-minutes."]}}